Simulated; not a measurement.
{"formula": "ZrRuAl2", "space_group": "P4/mmm", "property": "Bader charges", "method": {"name": "r²SCAN, with Bader's analysis of the density", "program": "our DFT code", "known_error": "In our tests on over 100 crystals, our DFT code's and VASP's mean charges of an element differed by 0.01 e in the median, and by about 0.3 e at most, in perchlorates, where our DFT code's match a calculation with all the electrons."}, "notes": ["A Bader charge is not an oxidation state: in a salt it's usually smaller, and in an alloy it also counts how the atoms share the space.", "Our own script averages the atoms' charges, and gives any maximum of the density on a bond between two like atoms of a non-metal or metalloid to those atoms.", "Electrons between the atoms, as in an electride, count as an atom's unless the density has a maximum there."], "structure": {"cell": {"a": 3.054, "c": 6.945}, "sites": [["Zr", "1a", 0, 0, 0], ["Ru", "1b", 0, 0, 0.5], ["Al", "2h", 0.5, 0.5, 0.3026]], "relaxed_in": "r²SCAN", "starting_structure": "a calculated one from the Alexandria database"}, "values": {"mean_charges_e": {"Zr": 0.78, "Ru": -2.82, "Al": 1.02}, "mean_basin_volumes_Å3": {"Zr": 17.7, "Ru": 25.6, "Al": 10.7}}, "ground_state": {"method": "r²SCAN", "program": "our DFT code", "energy_above_hull_meV_per_atom": 100, "magnetic_order": "none"}, "run_times": {"this_property": ["Our DFT code, r²SCAN single point with Bader charges (4 atoms, 3,240 k-points): 11 s on 4 vCPUs (AMD EPYC)."]}}